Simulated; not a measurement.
{"formula": "SrIrAlSi2", "space_group": "I-4m2", "property": "plasma frequency and Fermi velocity", "method": {"name": "r²SCAN", "program": "The DFT code and BoltzTraP2 26.3.1", "known_error": "In our tests on 28 metals, its plasma frequencies missed the measured ones by 13% in the median and were mostly too high, most of all in the magnets Fe and FeSn, at 1.7 and 2.6 times the measured."}, "notes": ["BoltzTraP2 interpolated the bands from 210 irreducible k-points. The sums over the Fermi surface are at 300 K, without spin–orbit coupling. The plasma frequency is Drude's, unscreened. All electrons are taken to have one mean free path λ, which isn't calculated. Correlations that make electrons heavier are left out."], "values": {"plasma_frequency_eV": 3.9, "rms_fermi_velocity_1e5_m_per_s": 6.19, "resistivity_times_mean_free_path_1e-16_ohm_m2": 20.6, "lowest_plasma_frequency_eV": 2.73, "highest_plasma_frequency_eV": 4.37, "resistivity_times_mean_free_path_along_best_axis_1e-16_ohm_m2": 16.5, "resistivity_times_mean_free_path_along_worst_axis_1e-16_ohm_m2": 42.0}, "structure": {"cell": {"a": 4.083, "c": 10.788}, "sites": [["Sr", "2a", 0, 0, 0], ["Ir", "2c", 0, 0.5, 0.25], ["Al", "2d", 0, 0.5, 0.75], ["Si", "4e", 0, 0, 0.3813]], "relaxed_in": "r²SCAN", "starting_structure": "a calculated one from the Alexandria database"}, "ground_state": {"method": "r²SCAN", "program": "dft", "energy_above_hull_meV_per_atom": 76, "magnetic_order": "none"}, "notes_on_the_results": {"notes": ["The plasma frequency is 4.37 eV in the ab plane and 2.73 along c, with a root mean square of 3.90. On their own k-mesh, these sums have 0.27 states per eV and atom at the Fermi level.", "The resistivity times λ is 16.5 × 10⁻¹⁶ Ω m² in the ab plane and 42.0 along c, with a harmonic mean of 20.6."]}, "run_times": {"this_property": ["r²SCAN single point with band energies, 3 runs (5 atoms, 512 k-points): from 14 s (bands at 89 k-points) to 26 s (bands at 320 k-points) on 4 vCPUs (Intel Xeon), summing to 60 s.", "BoltzTraP2, band interpolation and Boltzmann transport, 2 runs (5 atoms, 3 bands): 5 s (210 irreducible k-points) and 6 s (89 irreducible k-points) on 4 vCPUs (AMD EPYC).", "Together these used 4.7 vCPU-minutes."]}}